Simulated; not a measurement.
{"formula": "WAlB", "space_group": "Cmcm", "property": "surface energy and work function", "of": {"face": "(1 1 0)", "terminations": ["B, with B at 0.21 Å beneath it as cut", "Al, with W at 0.65 Å beneath it as cut"]}, "method": {"name": "r²SCAN on a slab", "program": "dft", "known_error": "In our r²SCAN tests, work functions were 0.2 eV too low on average and up to 0.7 (37 faces of 16 crystals), and five elements' mean surface energies within 21% of measurement; compounds' are untested."}, "notes": ["The surface stress is rough: in our test on one face of a metal, it went from 0.8 to 1.9 N/m with the mesh and the thickness.", "The slab's two sides differ, so its energy and stress are their means, and any pair of numbers is in the order of the terminations.", "The slab is bare and stoichiometric. A learned potential (PET-OMat) chose its cut and starting positions, from which r²SCAN relaxed it, with its middle held. A reconstruction may have been missed, and no other thickness was tried.", "The values leave out spin–orbit coupling."], "values": {"mean_surface_energy_J_per_m2": 2.89, "work_function_eV": [4.75, 4.44], "mean_tensile_surface_stress_averaged_over_directions_N_per_m": 2.6, "outer_atoms_move_out_from_slab_middle_A": [{"B": -0.21}, {"Al": 0.01}]}, "structure": {"cell": {"a": 3.203, "b": 13.916, "c": 3.105}, "sites": [["W", "4c", 0, 0.0902, 0.25], ["Al", "4c", 0, 0.3001, 0.25], ["B", "4c", 0, 0.4655, 0.25]], "relaxed_in": "r²SCAN", "starting_structure": "a calculated one from the Materials Project", "slab": {"atoms": 30, "thickness_A": 15.6, "surface_cell": {"a": 3.1, "b": 7.14, "gamma": 90.0}}}, "ground_state": {"method": "r²SCAN", "program": "dft", "energy_above_hull_meV_per_atom": 0, "magnetic_order": "none"}, "notes_on_the_results": {"notes": ["The cut breaks 27.1 W–B (2.36 Å), 18.0 W–Al (2.70 Å), 9.0 Al–Al (2.63 Å), 9.0 W–W (3.20 Å) and 4.5 Al–B (2.30 Å) bonds per nm², for the two new faces together.", "Another cut of this face gives 3.02 J/m², as the mean of its two sides."]}, "run_times": {"this_property": ["The learned potential PET-OMat, first guess at the structure, which DFT may not use (6 atoms): 8 s on 4 vCPUs (AMD EPYC).", "The learned potential PET-OMat, screening and relaxations of candidate slabs, 3 runs (at most 112 atoms): from 30 s (1 face) to 3.1 min (14 faces) on 16 vCPUs, summing to 4.5 min.", "r²SCAN relaxation in a fixed cell, 4 runs (cell with vacuum): from 12 s (12 atoms, 144 k-points, 4 steps) to 2.9 min (60 atoms, 36 k-points, 8 steps) on 16 vCPUs (AMD EPYC), summing to 4.4 min.", "r²SCAN single point (12 atoms, 306 k-points, cell with vacuum): 28 s on 4 vCPUs (AMD EPYC).", "r²SCAN single point, 7 runs: from 10 s (6 atoms, 3,060 k-points) to 91 s (60 atoms, 72 k-points, cell with vacuum) on 16 vCPUs, summing to 4.1 min.", "Together these used 3.5 vCPU-hours.", "These runs were for 4 cuts of its faces together."]}}